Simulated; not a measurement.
{"formula": "NdHo3S6", "space_group": "P2_1/m", "property": "Bader charges", "method": {"name": "r²SCAN, with Bader's analysis of the density", "program": "our DFT code", "known_error": "In our tests on ten compounds of lanthanides with 4f in the core, our DFT code's charge on the lanthanide was 0.03 to 0.08 e higher than VASP's, and no other element's differed by more."}, "notes": ["Sites are numbered by element in the order of the structure's list, and are given only where an element's atoms differ by 0.05 e or more.", "A Bader charge is not an oxidation state: in a salt it's usually smaller, and in an alloy it also counts how the atoms share the space.", "Our own script averages the atoms' charges, and gives any maximum of the density on a bond between two like atoms of a non-metal or metalloid to those atoms.", "The remaining notes are on the crystal's structure and ground state.", "Nd and Ho are calculated as trivalent, with their 4f electrons held in the core, so those moments and levels are left out. Their PAW files are pslibrary's, regenerated with an added f projector that was set by agreement with VASP.", "The gap in r²SCAN is typically 20 to 30% too narrow, by our tests."], "values": {"mean_charges_e": {"Nd": 1.97, "Ho": 1.98, "S": -1.32}, "charges_of_unlike_sites_e": {"S1": -1.31, "S2": -1.34, "S3": -1.29, "S4": -1.33, "S5": -1.29, "S6": -1.34}, "mean_basin_volumes_Å3": {"Nd": 18.8, "Ho": 15.2, "S": 28.3}}, "structure": {"cell": {"a": 11.026, "b": 3.967, "c": 11.301, "beta": 108.79}, "sites": [["Nd", "2e", 0.0488, 0.25, 0.1946], ["Ho", "2e", 0.1614, 0.25, 0.5866], ["Ho", "2e", 0.4405, 0.25, 0.3326], ["Ho", "2e", 0.6802, 0.25, 0.0021], ["S", "2e", 0.1178, 0.25, 0.9633], ["S", "2e", 0.3949, 0.25, 0.5589], ["S", "2e", 0.4777, 0.25, 0.1118], ["S", "2e", 0.7354, 0.25, 0.7724], ["S", "2e", 0.8036, 0.25, 0.2513], ["S", "2e", 0.918, 0.25, 0.5938]], "relaxed_in": "r²SCAN", "starting_structure": "a calculated one from the Materials Project"}, "ground_state": {"method": "r²SCAN", "program": "our DFT code", "energy_above_hull_meV_per_atom": 0, "magnetic_order_without_4f_moments": "none"}, "run_times": {"this_property": ["Our DFT code, r²SCAN single point with Bader charges (20 atoms, 90 k-points): 13 s on 16 vCPUs (AMD EPYC)."]}}